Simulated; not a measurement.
{"formula": "SrGe", "space_group": "Cmcm", "property": "optical response and colour of a metal", "method": {"name": "r²SCAN", "program": "dft", "known_error": "In our tests on 21 metals, its reflectance near 633 nm missed the measured one by 4 percentage points in the median, but by 19 to 28 in copper, TiN and AuAl₂, and in an earlier test by 38 in VN."}, "notes": ["The spectrum is that of independent particles, without local fields or spin–orbit coupling. The free electrons' damping isn't calculated, but taken as 0.1 eV. The transitions between bands are smeared by 0.1 eV, and their lifetimes, which would smooth peaks and dips, are left out.", "A reflectance is a flat surface's at normal incidence, and the colour is that of its mirror reflection in daylight. They and ε are means over polarisations. The film is free-standing and has that mean ε, and the sunlight is AM1.5G. The sphere is far smaller than the wavelength, and a value for a range is a mean over photon energy. The dip is the lowest clear local minimum from 390 to 750 nm, and its place is only rough.", "The lowest plasmon is taken as the first energy at which ε₁ rises through zero with an ε₂ under 2, or under 5 if that zero is sharp. The strongest peak of energy loss can lie far higher. Over 8 eV ε₁ often grazes zero, so the plasmon can be many eV wide, and another zero could have counted. Its energy hasn't been tested against measurement."], "caution": "The crystal's structure or ground state is in some doubt; see the notes after the results.", "structure": {"cell": {"a": 4.829, "b": 11.385, "c": 4.191}, "sites": [["Sr", "4c", 0, 0.1364, 0.25], ["Ge", "4c", 0, 0.4297, 0.25]], "relaxed_in": "r²SCAN", "starting_structure": "a measured one from the Crystallography Open Database"}, "values": {"unscreened_plasma_energy_of_free_electrons_eV": 2.61, "least_unscreened_plasma_energy_over_polarisations_eV": 1.52, "polarisation_of_plasmon_and_onset": "along c", "lowest_plasmon_eV": 12.15, "interband_onset_eV": null, "reflectance_percent": {"450 nm": 41, "550 nm": 44, "633 nm": 36, "650 nm": 35}, "permittivity_at_633_nm": {"ε1": 15, "ε2": 7.0}, "dip_in_reflectance": {"wavelength_nm": 470, "reflectance_percent": 40}, "interband_ε2": {"0.5 eV": 9.4, "0.75 eV": 15, "1 eV": 6.9, "1.25 eV": 4.0, "1.5 eV": 4.6, "2 eV": 8.0, "3 eV": 13, "5 eV": 5.7}, "colour_CIELAB": {"L*": 71, "a*": -6, "b*": 0, "C*": 6}, "sunlight_absorbed_by_an_opaque_piece_percent": 62, "daylight_through_a_10_nm_film_percent": 29, "width_of_hyperbolic_range_eV": 0.0, "absorption_of_a_small_sphere_in_water_um2_per_um3": {"400 to 700 nm": 9.1, "700 to 1350 nm": 7.2}, "mean_interband_ε2_from_800_to_2500_nm": 7.9}, "ground_state": {"method": "r²SCAN", "program": "dft", "energy_above_hull_meV_per_atom": 0, "magnetic_order": "none"}, "notes_on_the_results": {"notes": ["The free electrons' plasma energy is 2.61 eV (2.5 along a, 1.5 along b and 3.4 along c). The plasmon is given for light polarised along c, where the crystal conducts best. That polarisation's ε₁ first rises through zero at 1.06 eV, but with an ε₂ of 5.6 that is too damped to count as a plasmon. The lowest zero that is sharp, or has little loss, is the plasmon at 12.15 eV.", "Up to 8 eV, the mean ε₂ of the transitions between bands has local peaks of 15 at 0.8 eV, 19 at 2.4 eV and 4.0 at 7.3 eV. For light polarised along c, the ε₂ of the transitions between bands is already over 1 at 0.3 eV, the lowest energy that is looked at, so no onset is given. A clear window, in which it stays under 1 just above the plasmon, is looked for only where the plasmon lies under 5 eV.", "At 633 nm, by axis, ε is 8.0 + 3.0i along a, 15 + 7.3i along b and 22 + 11i along c. Depending on the polarisation, it reflects 25% along a, 38% along b and 45% along c, a contrast of 20 points.", "Between 0.5 and 5 eV, a small sphere of it in water absorbs with its most prominent peak at 1.08 eV, where its cross-section for each volume is 12 μm² per μm³ and ε is −2.9 + 6.3i for the polarisation that absorbs most. By 5 eV that cross-section has risen further, to 91. The sphere's plasmon needs ε₁ near −3.5 and a small ε₂.", "From 2.47 eV to 4.46 eV, ε₁ is negative for one polarisation and positive for another, and that is the widest of several such stretches. But to count as hyperbolic it has to be larger in size than ε₂ in both, and no such range is 0.05 eV wide. Within that stretch it comes nearest at 3.20 eV, where ε is 10 + 10i along a, 5.1 + 17i along b and −6.4 + 12i along c.", "The remaining notes are on the crystal's structure and ground state.", "Learned potentials relaxed some other structures of this formula and put them higher, and DFT didn't calculate them, so one may still be lower."]}, "run_times": {"this_property": ["r²SCAN single point with independent-particle optics (4 atoms, 576 k-points, 42 empty bands): 8.7 min on 4 vCPUs (AMD EPYC)."]}}